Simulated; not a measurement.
{"material": "amorphous Si₅₈Al₄₂ oxynitride with 47% N", "nominal_atomic_percent": {"Al": 17.15, "N": 27.81, "O": 31.36, "Si": 23.68}, "how_its_cells_were_made": "The learned potential PET-MAD-S 1.6 cooled 6 melts of about 100 atoms (starting temperature 3800 to 4300 K) at 85 to 94 K/ps, with its pressure corrected to DFT's, to 45% of their starting temperature, and then to 300 K in a few ps. VASP, in r²SCAN+rVV10 without spin, then relaxed each glass's atoms and volume at 0 K. Springs kept the hot anions from pairing. So fast a quench leaves more disorder than a real glass has, and the composition may really crystallise or unmix.", "cell": "Number 2 of 6. One cell's values scatter about the glass's.", "atoms_in_the_cell": {"Al": 17, "N": 27, "O": 31, "Si": 23}, "structure": {"method": "A learned potential's quench, last relaxed in r²SCAN+rVV10 by our DFT code.", "cubic_cell_side_angstrom": 10.367, "positions_angstrom": {"Al": [[8.37, 8.78, 8.75], [4.61, 4.17, 5.88], [2.6, 7.84, 9.19], [4.43, 6.7, 6.8], [5.99, 3.38, 3.12], [7.11, 5.44, 5.13], [7.01, 8.49, 5.76], [7.03, 3.14, 7.43], [7.27, 3.39, 0.3], [2.67, 7.03, 4.11], [4.16, 2.5, 0.63], [7.79, 6.07, 2.28], [1.64, 5.33, 9.68], [4.24, 1.7, 6.29], [1.08, 6.27, 6.59], [8.87, 1.85, 8.84], [4.36, 9.55, 5.95]], "N": [[3.22, 1.91, 2.27], [4.22, 0.62, 4.61], [1.52, 1.45, 7.84], [9.55, 0.65, 5.81], [0.92, 4.25, 6.69], [7.07, 4.09, 8.98], [8.52, 6.79, 8.88], [0.27, 5.92, 0.37], [4.08, 7.12, 2.74], [9.72, 0.11, 8.61], [3.93, 0.24, 7.32], [7.48, 1.4, 7.73], [3.13, 6.3, 10.35], [1.72, 3.47, 4.03], [6.0, 9.55, 2.91], [5.84, 6.42, 9.66], [8.71, 2.28, 0.24], [0.73, 7.62, 4.92], [2.77, 5.86, 5.58], [1.15, 6.76, 8.42], [1.34, 0.05, 4.13], [2.05, 9.55, 9.39], [4.47, 3.77, 4.08], [3.11, 3.17, 6.51], [9.78, 1.63, 2.96], [9.46, 6.29, 3.06], [6.68, 10.25, 5.42]], "O": [[7.72, 5.16, 0.77], [3.23, 4.47, 1.85], [5.88, 2.97, 1.38], [8.19, 10.32, 1.37], [4.21, 7.97, 8.39], [0.08, 4.06, 2.15], [3.31, 9.59, 2.47], [3.66, 1.37, 9.77], [6.64, 1.87, 3.67], [1.73, 6.31, 2.56], [7.5, 7.73, 1.91], [0.31, 0.43, 0.79], [7.88, 7.12, 4.97], [9.59, 3.5, 4.78], [6.98, 4.92, 3.43], [7.86, 4.32, 6.25], [4.4, 3.91, 9.98], [5.6, 2.84, 6.45], [9.94, 8.49, 10.01], [3.03, 8.54, 5.18], [6.72, 9.0, 9.24], [3.99, 5.42, 7.92], [8.14, 9.06, 6.99], [8.88, 9.48, 3.64], [5.34, 8.07, 6.09], [4.76, 8.62, 0.55], [5.61, 5.62, 5.96], [1.83, 3.73, 9.17], [9.76, 5.85, 5.93], [1.12, 9.45, 6.75], [9.44, 3.12, 7.68]], "Si": [[2.95, 0.56, 3.3], [0.1, 3.13, 3.48], [9.94, 0.37, 4.12], [0.25, 5.67, 2.02], [7.38, 5.66, 9.5], [0.29, 0.44, 7.17], [2.91, 0.52, 8.64], [1.79, 3.11, 7.71], [7.91, 0.39, 6.51], [9.31, 1.18, 1.33], [9.55, 4.06, 6.33], [5.9, 0.52, 4.05], [1.48, 9.11, 5.23], [10.08, 6.9, 9.49], [0.46, 9.91, 9.83], [3.21, 6.1, 1.7], [3.17, 3.38, 3.1], [5.47, 8.09, 9.56], [4.63, 8.68, 2.18], [4.48, 5.38, 9.47], [2.15, 4.18, 5.5], [9.59, 6.89, 4.61], [7.67, 9.24, 2.44]]}}, "density": {"method": "The volume that VASP's r²SCAN+rVV10 gave after the learned potential's quench.", "known_error": "It was 4% from the measured density (root mean square) in 45 oxide glasses and dense films.", "g_per_cm3": 2.95}, "thermal_conductivity": {"method": "Calculated by the harmonic theory of Allen and Feldman, in r²SCAN+rVV10 without spin, by our plane-wave PAW DFT code. That relaxed the cell's atoms again at its volume, to 0.003 eV/Å, and found its force constants by perturbation theory, at 500 eV and Γ. They were interpolated to 4×4×4 wavevectors, with the long-ranged forces of the Born charges. A mode's diffusivity sums its couplings to the others by the heat flux, and we gave that sum's delta function a Gaussian's standard deviation of 1.7 meV, which is four spacings of the lower half of the modes. The modes have Bose–Einstein statistics, and the structure is frozen at every temperature. Anharmonicity, the long free paths of sound waves, any electrons' heat and a film's interfaces are left out.", "known_error": "It usually reads low, and it failed its check on films. For about 55 bulk oxide glasses at room temperature, it gave a median 0.8 of the measured value, and 0.65 to 1.1 for eight in ten. About a quarter of those were measured as diffusivities, which we multiplied by our own heat capacities. For 19 oxide and nitride films the median was 0.8 too, but that range was 0.5 to 1.6, and it predicted the changes between one laboratory's films no better than assuming none. In–Zn and In–Ga–Zn oxides read 0.45 to 0.75, and no oxide of Hf or Zr could be checked. Other temperatures are nearly unchecked, and the cold values can be much lower still, as Si₃N₄'s was at 100 K.", "at_300_k_w_per_m_k": 1.32, "along_x_y_and_z_at_300_k_w_per_m_k": [1.33, 1.41, 1.22], "by_temperature_w_per_m_k": {"100 K": 0.507, "150 K": 0.803, "200 K": 1.03, "250 K": 1.2, "300 K": 1.32, "400 K": 1.49, "500 K": 1.59, "600 K": 1.65}}, "dielectric_response": {"method": "Perturbation theory in r²SCAN+rVV10 by our DFT code, on a shifted 2×2×2 mesh, with the ions' part from the harmonic modes at Γ. One soft mode can dominate that part in a cell.", "known_error": "These weren't themselves checked against measurements. In 356 oxide cells both constants were a median 2% above those of a method in VASP, whose static constant erred by about 25% against measured oxides. That one was 1.6 to 1.8 times too high for five of nine films with much La or Zr, and only 0.4 to 0.6 of the four highest measured constants, those of Nb₂O₅, SrTa₂O₆, LaLuO₃ and a bismuth borate.", "electronic_dielectric_constant": 3.28, "static_dielectric_constant": 8.73, "mean_born_charges_e": {"Al": 2.79, "N": -2.26, "O": -1.94, "Si": 3.19}}, "run_times": ["r²SCAN+rVV10 relaxation, perturbation theory with a field and Allen–Feldman sums in our DFT code (98 atoms): 330 s on 16 vCPUs (AMD EPYC)."]}